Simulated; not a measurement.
{"material": "LaCu₂ on Si(001)", "family": "metallic compounds on silicon and germanium", "design": {"semiconductor": "Si", "face": "(001)", "contact": "LaCu2"}, "name": "LaCu₂ on Si(001)", "semiconductor": "Si", "semiconductor_face": "(001)", "contact": "LaCu2", "contact_structure": "relaxed from COD 1524225", "contact_space_group": "P6/mmm", "spin": "none, so any magnetic order is left out", "terminating_element": null, "segregated_element": null, "method": "Periodic cells of alternating semiconductor and contact, each with two interfaces and its own orientation of the contact, which takes the strain. The learned potential PET-MAD chose each cell's endings and arrangement. Our DFT code then relaxed all but the semiconductor's middle in r²SCAN (PAW, 480 eV). A barrier joins r²SCAN's Fermi level to the bulk's HSE06 band edges through the electrostatic potential in that middle, with spin–orbit coupling in the valence edge. It and the interface energy are means of the cell's two interfaces. The interface energy is against the bulk semiconductor and the strained contact, whose strain energy is the learned potential's, at the chemical potentials given, which are in the middle of any range that is left free, and against the pure element for any added atoms. That with no reservoir has each cell at the potentials that favour it least, of those that the two crystals allow. A relaxation has settled once its forces are under 0.12 eV/Å and the next step promises under 0.03 eV, or once they are under 0.35 eV/Å and two steps have gained under 0.03 eV.", "check_against_measurements": {"summary": "This method failed its comparison with measurements on such contacts. Against published barriers of 12 compound contacts on Si and Ge, half of them sputtered nitrides and most with one reading, it was 0.30 eV off (root mean square). The difference between two contacts was 0.36 eV off, which is worse than the 0.26 eV of predicting none, and had the right sign in only 7 of 18 pairs that differ by 0.2 eV or more. Three of the nitrides, including the worst miss, had an amorphous layer at the interface, which the calculation lacks, but it fails without them too. SiGe and interface energies are unchecked. So these values are this method's, and aren't known to be a real contact's.", "properties": {}}, "notes": ["every interface is clean and at 0 K; the search lets the outer 3 to 4 Å of each crystal mix, which for a reactive metal can take up most or all of the contact, as that may be only 11 Å thick", "the search is short and can miss the lowest arrangement, and the barriers have no image lowering or band bending", "the k-mesh is shifted to leave out the zone's centre, so states at a band's very edge aren't sampled; a negative barrier means that the Fermi level lies in the band, and its size is rough", "VASP supplied the band edges' small steps from the k-mesh to the true extrema, and the spin–orbit shift"], "caution": "Some of these results are doubtful; see the notes after them.", "electron_barrier_eV": 0.11, "hole_barrier_eV": 1.01, "hse06_band_gap_eV": 1.12, "interface_energy_J_per_m2": -0.51, "interface_energy_with_no_reservoir_J_per_m2": -0.3, "values_are": "means over the cells", "cells_without_a_result": 0, "barrier_standard_error_eV": 0.1, "barrier_standard_error_is": "from the 0.14 eV by which such a contact's cells usually scatter", "chemical_potentials_against_the_elements_eV": {"Si": 0.0, "La": -0.3, "Cu": -0.15}, "cells": [{"contact_face": "(11-20)", "contact_strains_percent": [3.3, -0.4], "area_angstrom2": 59.2, "formula": "Cu24La16Si70", "electron_barrier_eV": 0.09, "hole_barrier_eV": 1.03, "interface_energy_J_per_m2": -0.48, "k_mesh": [4, 4, 1], "largest_force_eV_per_angstrom": 0.075, "relaxation_settled": true, "thickest_mixed_layer_angstrom": 3.9, "contact_atoms": 40, "contact_atoms_over_3.6_angstrom_from_the_semiconductors": 16, "structure_from_the_learned_potential": {"lattice_angstrom": [[7.693, 0.0, 0.0], [0.0, 7.693, 0.0], [-0.444, 1.706, 37.644]], "species": ["La", "La", "Cu", "Cu", "Cu", "Cu", "Si", "Si", "Si", "La", "Cu", "La", "La", "Si", "Si", "Si", "Si", "Si", "Si", "Si", "Si", "Si", "Si", "Si", "Si", "Si", "Si", "Si", "Si", "Si", "Si", "Si", "Si", "Si", "Si", "Si", "Si", "Si", "Si", "Si", "Si", "Si", "Si", "Si", "Si", "Si", "Si", "Si", "Si", "Si", "Si", "Si", "Si", "Si", "Si", "Si", "Si", "Si", "Si", "Si", "Si", "Si", "Si", "Si", "Si", "Si", "Si", "Si", "Si", "Si", "Si", "Si", "Si", "Si", "Si", "Si", "Si", "La", "La", "Cu", "Cu", "Si", "Cu", "La", "Si", "Cu", "Cu", "Cu", "Si", "La", "Cu", "La", "Cu", "Cu", "Cu", "Cu", "La", "La", "Cu", "Cu", "Cu", "Cu", "La", "La", "Cu", "Cu", "Cu", "Cu", "La", "La"], "cartesian_positions_angstrom": [[5.71, 0.198, -14.67], [5.776, 3.942, -14.518], [3.126, 2.275, -14.43], [0.676, 5.819, -14.411], [0.626, 2.23, -14.402], [3.155, 5.785, -14.39], [7.021, 6.083, -12.501], [4.518, 5.986, -12.483], [4.429, 1.983, -12.448], [1.907, 0.24, -12.507], [6.931, 1.78, -12.398], [2.036, 4.088, -12.029], [5.931, 3.883, -10.734], [3.9, 6.469, -10.226], [3.903, 1.324, -10.205], [7.641, 1.293, -10.196], [7.644, 6.528, -10.198], [1.923, 5.828, -9.016], [1.914, 1.846, -8.972], [5.758, 5.987, -8.76], [5.769, 1.761, -8.736], [1.923, 3.848, -7.645], [1.936, 7.678, -7.506], [5.771, 3.871, -7.535], [5.765, 0.016, -7.242], [3.819, 3.852, -6.186], [3.785, -0.003, -6.059], [0.029, 3.852, -6.182], [0.067, -0.001, -6.071], [3.846, 5.77, -4.76], [3.846, 1.923, -4.76], [0.0, 5.77, -4.76], [0.0, 1.923, -4.76], [5.77, 1.923, -3.4], [5.77, 5.77, -3.4], [1.923, 1.923, -3.4], [1.923, 5.77, -3.4], [5.77, 3.846, -2.04], [5.77, 7.693, -2.04], [1.923, 3.846, -2.04], [1.923, 7.693, -2.04], [0.0, 0.0, -0.68], [0.0, 3.846, -0.68], [3.846, 0.0, -0.68], [3.846, 3.846, -0.68], [0.0, 1.923, 0.68], [0.0, 5.77, 0.68], [3.846, 1.923, 0.68], [3.846, 5.77, 0.68], [1.923, 5.77, 2.04], [1.923, 1.923, 2.04], [5.77, 5.77, 2.04], [5.77, 1.923, 2.04], [1.923, 7.693, 3.4], [1.923, 3.846, 3.4], [5.77, 7.693, 3.4], [5.77, 3.846, 3.4], [3.846, 3.846, 4.76], [3.846, 0.0, 4.76], [0.0, 3.846, 4.76], [0.0, 0.0, 4.76], [3.828, 5.771, 6.193], [3.807, 1.924, 6.06], [7.711, 5.769, 6.189], [7.725, 1.921, 6.058], [5.768, 1.93, 7.292], [1.916, 1.914, 7.441], [5.773, 5.763, 7.558], [1.92, 5.769, 7.646], [5.767, 0.179, 8.779], [5.752, 3.663, 8.805], [1.929, 3.726, 8.913], [1.877, 0.111, 8.94], [3.86, 0.671, 10.218], [7.649, 3.172, 10.258], [3.871, 3.195, 10.268], [7.62, 0.671, 10.279], [5.825, 5.789, 10.795], [2.045, 5.714, 11.303], [5.652, 1.808, 11.755], [4.279, 3.776, 12.521], [4.219, 7.675, 12.52], [7.082, 7.653, 12.533], [1.712, 1.876, 12.72], [6.803, 3.73, 12.692], [0.505, 5.72, 13.67], [2.653, 7.154, 14.374], [2.631, 4.259, 14.41], [0.267, 3.657, 14.778], [5.321, 5.723, 14.721], [0.228, 0.119, 14.819], [5.34, 1.851, 14.805], [6.553, 7.685, 16.868], [6.598, 3.781, 16.773], [3.961, 7.555, 16.74], [3.996, 3.892, 16.729], [1.575, 1.852, 16.869], [1.409, 5.778, 16.833], [2.739, 7.644, 18.949], [2.716, 3.821, 18.896], [0.184, 7.715, 18.962], [0.183, 3.753, 18.887], [5.268, 1.889, 18.895], [5.288, 5.715, 18.906], [6.593, 7.613, 21.077], [6.594, 3.826, 21.002], [4.005, 7.589, 21.08], [3.974, 3.862, 21.03], [1.448, 1.886, 21.1], [1.442, 5.734, 21.055]]}, "structure_relaxed_in_r2scan": {"lattice_angstrom": [[7.693, 0.0, 0.0], [0.0, 7.693, 0.0], [-0.432, 1.737, 37.753]], "species": ["La", "La", "Cu", "Cu", "Cu", "Cu", "Si", "Si", "Si", "La", "Cu", "La", "La", "Si", "Si", "Si", "Si", "Si", "Si", "Si", "Si", "Si", "Si", "Si", "Si", "Si", "Si", "Si", "Si", "Si", "Si", "Si", "Si", "Si", "Si", "Si", "Si", "Si", "Si", "Si", "Si", "Si", "Si", "Si", "Si", "Si", "Si", "Si", "Si", "Si", "Si", "Si", "Si", "Si", "Si", "Si", "Si", "Si", "Si", "Si", "Si", "Si", "Si", "Si", "Si", "Si", "Si", "Si", "Si", "Si", "Si", "Si", "Si", "Si", "Si", "Si", "Si", "La", "La", "Cu", "Cu", "Si", "Cu", "La", "Si", "Cu", "Cu", "Cu", "Si", "La", "Cu", "La", "Cu", "Cu", "Cu", "Cu", "La", "La", "Cu", "Cu", "Cu", "Cu", "La", "La", "Cu", "Cu", "Cu", "Cu", "La", "La"], "cartesian_positions_angstrom": [[5.638, 0.211, -14.789], [5.787, 3.967, -14.573], [3.112, 2.244, -14.474], [0.601, 5.886, -14.472], [0.592, 2.145, -14.472], [3.135, 5.803, -14.465], [6.958, 6.226, -12.542], [4.486, 5.989, -12.526], [4.427, 1.97, -12.485], [1.901, 0.233, -12.578], [6.876, 1.621, -12.44], [2.041, 4.072, -12.21], [5.971, 3.878, -10.841], [3.917, 6.503, -10.26], [3.915, 1.337, -10.246], [7.639, 1.304, -10.181], [7.649, 6.593, -10.228], [1.934, 5.826, -9.043], [1.934, 1.859, -8.966], [5.765, 5.965, -8.78], [5.764, 1.798, -8.739], [1.926, 3.855, -7.632], [1.939, 7.68, -7.526], [5.764, 3.875, -7.508], [5.767, 0.018, -7.274], [3.815, 3.852, -6.17], [3.788, -0.007, -6.073], [0.03, 3.852, -6.173], [0.068, -0.001, -6.085], [3.846, 5.77, -4.76], [3.846, 1.923, -4.76], [0.0, 5.77, -4.76], [0.0, 1.923, -4.76], [5.77, 1.923, -3.4], [5.77, 5.77, -3.4], [1.923, 1.923, -3.4], [1.923, 5.77, -3.4], [5.77, 3.846, -2.04], [5.77, 7.693, -2.04], [1.923, 3.846, -2.04], [1.923, 7.693, -2.04], [0.0, 0.0, -0.68], [0.0, 3.846, -0.68], [3.846, 0.0, -0.68], [3.846, 3.846, -0.68], [0.0, 1.923, 0.68], [0.0, 5.77, 0.68], [3.846, 1.923, 0.68], [3.846, 5.77, 0.68], [1.923, 5.77, 2.04], [1.923, 1.923, 2.04], [5.77, 5.77, 2.04], [5.77, 1.923, 2.04], [1.923, 7.693, 3.4], [1.923, 3.846, 3.4], [5.77, 7.693, 3.4], [5.77, 3.846, 3.4], [3.846, 3.846, 4.76], [3.846, 0.0, 4.76], [0.0, 3.846, 4.76], [0.0, 0.0, 4.76], [3.838, 5.769, 6.18], [3.819, 1.928, 6.073], [7.712, 5.768, 6.173], [7.735, 1.922, 6.069], [5.781, 1.939, 7.318], [1.928, 1.927, 7.454], [5.781, 5.761, 7.549], [1.928, 5.768, 7.603], [5.785, 0.167, 8.787], [5.776, 3.68, 8.845], [1.941, 3.747, 8.923], [1.914, 0.103, 8.919], [3.869, 0.667, 10.252], [7.675, 3.128, 10.314], [3.888, 3.206, 10.296], [7.649, 0.668, 10.28], [5.863, 5.845, 10.893], [2.101, 5.74, 11.382], [5.666, 1.663, 11.863], [4.285, 3.683, 12.55], [4.12, 7.669, 12.548], [7.264, 7.604, 12.518], [1.723, 1.94, 12.745], [6.688, 3.658, 12.741], [0.5, 5.649, 13.687], [2.632, 7.173, 14.402], [2.622, 4.246, 14.445], [0.189, 3.63, 14.799], [5.297, 5.685, 14.735], [0.2, 0.072, 14.839], [5.294, 1.784, 14.884], [6.555, 7.681, 16.91], [6.594, 3.747, 16.825], [3.943, 7.538, 16.779], [3.964, 3.882, 16.773], [1.542, 1.868, 16.88], [1.417, 5.785, 16.82], [2.725, 7.628, 18.973], [2.7, 3.863, 18.932], [0.179, 7.705, 18.987], [0.175, 3.777, 18.937], [5.239, 1.902, 18.944], [5.307, 5.725, 18.937], [6.574, 7.634, 21.101], [6.586, 3.852, 21.063], [3.98, 7.582, 21.105], [3.96, 3.912, 21.07], [1.425, 1.898, 21.094], [1.443, 5.75, 21.141]]}}, {"contact_face": "(10-11)", "contact_strains_percent": [2.6, -6.3], "area_angstrom2": 44.4, "formula": "Cu16La13Si53", "electron_barrier_eV": 0.12, "hole_barrier_eV": 1.0, "interface_energy_J_per_m2": -0.54, "rough_electron_barriers_at_the_semiconductors_upper_and_lower_faces_from_the_field_in_its_middle_eV": [0.01, 0.24], "k_mesh": [6, 4, 1], "largest_force_eV_per_angstrom": 0.04, "relaxation_settled": true, "thickest_mixed_layer_angstrom": 3.1, "contact_atoms": 29, "contact_atoms_over_3.6_angstrom_from_the_semiconductors": 9, "structure_from_the_learned_potential": {"lattice_angstrom": [[3.846, 3.846, 0.0], [-7.693, 3.846, 0.0], [1.115, 1.358, 37.412]], "species": ["La", "La", "Cu", "Cu", "Si", "Cu", "La", "La", "Si", "Cu", "Si", "Si", "Si", "La", "Si", "Si", "Si", "Si", "Si", "Si", "Si", "Si", "Si", "Si", "Si", "Si", "Si", "Si", "Si", "Si", "Si", "Si", "Si", "Si", "Si", "Si", "Si", "Si", "Si", "Si", "Si", "Si", "Si", "Si", "Si", "Si", "Si", "Si", "Si", "Si", "Si", "Si", "Si", "Si", "Si", "Si", "Si", "Si", "Si", "La", "La", "Si", "La", "La", "Si", "Si", "Cu", "Cu", "Cu", "Cu", "La", "La", "Cu", "Cu", "Cu", "Cu", "La", "La", "Cu", "Cu", "Cu", "Cu"], "cartesian_positions_angstrom": [[1.396, 2.112, -15.284], [-2.664, 4.12, -15.268], [0.146, 5.007, -15.223], [-3.583, 7.024, -14.931], [-0.318, 3.87, -13.201], [-4.146, 5.727, -12.754], [-1.413, 1.026, -12.839], [-5.346, 3.032, -12.254], [-2.443, 4.021, -12.24], [1.171, 2.143, -12.1], [-4.086, 6.398, -10.405], [-3.08, 2.721, -10.46], [0.162, 1.048, -10.147], [-0.119, 3.916, -10.063], [-2.084, 5.885, -9.052], [-5.695, 5.683, -8.83], [-1.74, 1.852, -8.77], [-1.936, 3.91, -7.533], [-5.73, 3.778, -7.482], [1.866, 3.767, -7.438], [-3.832, 3.827, -6.124], [3.856, 3.848, -6.14], [-0.049, 3.867, -6.106], [-3.846, 5.77, -4.76], [0.0, 1.923, -4.76], [0.0, 5.77, -4.76], [-1.923, 1.923, -3.4], [-1.923, 5.77, -3.4], [1.923, 1.923, -3.4], [-1.923, 3.846, -2.04], [-5.77, 3.846, -2.04], [1.923, 3.846, -2.04], [3.846, 3.846, -0.68], [0.0, 3.846, -0.68], [-3.846, 3.846, -0.68], [0.0, 1.923, 0.68], [0.0, 5.77, 0.68], [-3.846, 5.77, 0.68], [-1.923, 5.77, 2.04], [1.923, 1.923, 2.04], [-1.923, 1.923, 2.04], [-5.77, 3.846, 3.4], [1.923, 3.846, 3.4], [-1.923, 3.846, 3.4], [0.0, 3.846, 4.76], [-3.846, 3.846, 4.76], [0.0, 0.0, 4.76], [-0.033, 5.772, 6.113], [-3.801, 5.766, 6.123], [-0.029, 1.924, 6.126], [-5.746, 5.78, 7.408], [-1.991, 1.888, 7.473], [-1.9, 5.766, 7.556], [1.958, 3.795, 8.826], [-5.713, 3.937, 8.834], [-1.916, 3.783, 8.86], [0.063, 0.514, 10.162], [0.042, 3.223, 10.195], [-3.855, 4.15, 10.249], [-2.328, 1.772, 11.301], [-1.817, 5.912, 11.355], [3.322, 3.392, 12.291], [0.18, 2.743, 13.558], [-3.806, 4.608, 13.701], [-6.553, 3.639, 14.04], [-2.699, 1.825, 14.318], [-1.16, 5.702, 14.671], [2.704, 3.893, 14.656], [-5.939, 5.36, 15.772], [-2.026, 3.532, 15.863], [-3.265, 6.452, 16.916], [0.576, 4.468, 17.019], [-0.542, 1.676, 16.767], [-4.337, 3.602, 16.829], [-1.002, 6.301, 19.128], [2.812, 4.339, 19.103], [-6.042, 5.251, 19.143], [-2.124, 3.394, 19.186], [-3.351, 6.337, 19.943], [0.574, 4.57, 20.164], [-4.164, 4.272, 21.282], [-0.255, 2.374, 21.326]]}, "structure_relaxed_in_r2scan": {"lattice_angstrom": [[3.846, 3.846, 0.0], [-7.693, 3.846, 0.0], [1.147, 1.437, 37.493]], "species": ["La", "La", "Cu", "Cu", "Si", "Cu", "La", "La", "Si", "Cu", "Si", "Si", "Si", "La", "Si", "Si", "Si", "Si", "Si", "Si", "Si", "Si", "Si", "Si", "Si", "Si", "Si", "Si", "Si", "Si", "Si", "Si", "Si", "Si", "Si", "Si", "Si", "Si", "Si", "Si", "Si", "Si", "Si", "Si", "Si", "Si", "Si", "Si", "Si", "Si", "Si", "Si", "Si", "Si", "Si", "Si", "Si", "Si", "Si", "La", "La", "Si", "La", "La", "Si", "Si", "Cu", "Cu", "Cu", "Cu", "La", "La", "Cu", "Cu", "Cu", "Cu", "La", "La", "Cu", "Cu", "Cu", "Cu"], "cartesian_positions_angstrom": [[1.368, 2.097, -15.284], [-2.681, 4.05, -15.266], [0.11, 4.993, -15.201], [-3.623, 6.988, -14.963], [-0.324, 3.918, -13.142], [-4.15, 5.715, -12.772], [-1.417, 1.054, -12.835], [-5.337, 3.004, -12.233], [-2.457, 3.98, -12.254], [1.163, 2.134, -12.097], [-4.121, 6.391, -10.447], [-3.139, 2.897, -10.343], [0.127, 1.033, -10.129], [-0.085, 3.951, -10.035], [-2.142, 5.824, -9.054], [-5.701, 5.689, -8.837], [-1.732, 1.882, -8.768], [-1.939, 3.906, -7.494], [-5.741, 3.76, -7.514], [1.886, 3.782, -7.433], [-3.848, 3.819, -6.126], [3.869, 3.85, -6.137], [-0.039, 3.871, -6.095], [-3.846, 5.77, -4.76], [0.0, 1.923, -4.76], [0.0, 5.77, -4.76], [-1.923, 1.923, -3.4], [-1.923, 5.77, -3.4], [1.923, 1.923, -3.4], [-1.923, 3.846, -2.04], [-5.77, 3.846, -2.04], [1.923, 3.846, -2.04], [3.846, 3.846, -0.68], [0.0, 3.846, -0.68], [-3.846, 3.846, -0.68], [0.0, 1.923, 0.68], [0.0, 5.77, 0.68], [-3.846, 5.77, 0.68], [-1.923, 5.77, 2.04], [1.923, 1.923, 2.04], [-1.923, 1.923, 2.04], [-5.77, 3.846, 3.4], [1.923, 3.846, 3.4], [-1.923, 3.846, 3.4], [0.0, 3.846, 4.76], [-3.846, 3.846, 4.76], [0.0, 0.0, 4.76], [-0.029, 5.773, 6.114], [-3.796, 5.767, 6.118], [-0.02, 1.926, 6.119], [-5.741, 5.788, 7.402], [-1.972, 1.9, 7.462], [-1.901, 5.78, 7.552], [1.967, 3.8, 8.814], [-5.699, 3.96, 8.834], [-1.919, 3.791, 8.857], [0.067, 0.494, 10.164], [0.066, 3.256, 10.196], [-3.846, 4.131, 10.238], [-2.288, 1.786, 11.29], [-1.787, 5.927, 11.413], [3.305, 3.347, 12.29], [0.268, 2.68, 13.471], [-3.803, 4.581, 13.662], [-6.528, 3.597, 14.042], [-2.695, 1.807, 14.269], [-1.166, 5.661, 14.715], [2.718, 3.88, 14.631], [-5.97, 5.277, 15.794], [-2.078, 3.477, 15.894], [-3.31, 6.431, 16.901], [0.56, 4.455, 16.975], [-0.554, 1.653, 16.795], [-4.363, 3.571, 16.877], [-1.06, 6.246, 19.15], [2.755, 4.281, 19.127], [-6.088, 5.243, 19.228], [-2.168, 3.358, 19.283], [-3.372, 6.342, 20.011], [0.523, 4.537, 20.175], [-4.178, 4.321, 21.39], [-0.235, 2.452, 21.455]]}}], "notes_on_the_results": {"notes": ["at electron barriers under 0.11 eV the Fermi level is inside r²SCAN's own conduction band, whose electrons may hold the barrier up", "in all of its cells the two crystals have mixed, so the interface isn't abrupt: the barrier there is that of the mixed layer found, and not of the contact's own crystal and face, and the interface energy includes the heat of that reaction, as far as this thin cell and short search let it go", "the search could add or remove atoms at the chemical potentials given, as if from a reservoir, and the interface energy includes what that gained; had the two crystals been their only source, with pure elements left over, the same cells would give −0.30 J/m², or less if those elements reacted in turn"]}, "run_times": ["structure search with the learned potential PET-MAD, 3 runs (82 to 133 atoms): 316 to 384 s each on 16 vCPUs (Intel Xeon).", "r²SCAN relaxation in our DFT code, 2 runs (82 to 110 atoms): 75 to 201 s each on 16 vCPUs (AMD EPYC, Intel Xeon).", "r²SCAN single point in our DFT code (110 atoms): 542 s on 16 vCPUs (AMD EPYC).", "r²SCAN single point in our DFT code (82 atoms): 124 s on 16 vCPUs (Intel Xeon)."]}